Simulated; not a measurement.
{"title": "A matched pair for the selective deposition of HfO₂: HfCp(NMe₂)₃, with EtI as the inhibitor, on Cu(111) and on HfO₂", "precursor": "HfCp(NMe₂)₃ [(cyclopentadienyl)tris(dimethylamido)hafnium]", "inhibitor": "EtI [iodoethane]", "co-reactant": "H₂O [water]", "series": ["Selective deposition: HfCp(NMe₂)₃ [(cyclopentadienyl)tris(dimethylamido)hafnium], after each inhibitor, on two surfaces. The first is bare Cu(111), and the second is amorphous HfO₂ with 6.7 OH per nm²"], "method": "Plane-wave PAW DFT, on periodic slabs. Learned potentials quenched any glass and proposed the poses and paths, and r²SCAN+rVV10 refined the lowest, so it gives the structures, bond lengths and charges. The other functionals' energies are single points on those structures, with hybrids only where the slab has a gap. A lower pose or path may exist, and only a few sorts of first reaction were searched. On a layer those were up to three sorts at what is left of the surface, and one attack on the inhibitor.", "known_errors": "Such calculations failed our test of whether they predict a measured selectivity. A kinetic rule, which we fixed beforehand, turned their energies into a call of growth on one surface, on the other, or with no selectivity. It was right for 22 of 50 published cases (44%), where always saying “no selectivity” is right for 25. Of the 25 selective cases it got 6 and had 3 backwards, and it called 9 of the other 25 selective. Where all the functionals agreed it was right for 19 of 38. On 24 further cases it got 11, as does that same guess. This tests the slabs, the energies and that rule together, and says nothing of any one energy's accuracy. The simpler comparisons of rates that are given here weren't tested themselves, and neither they nor the methods' agreement should be read as a forecast of whether or where a film grows. Each surface is one small, ideal patch, which is taken to stay as it is. A rate is that of the most reactive site that was found, however scarce, so a face with few such sites can seem as reactive as one with many. Steps, grain boundaries, dirt, later reactions, the precursor's decomposition in the gas and the growth of nuclei are left out, so a ratio of first steps' rates isn't a film's selectivity. This method's transition states missed our check against measurements: r²SCAN+rVV10 put 18 of 19, mostly of small molecules on silicon and metals, lower against the gas than experiments do, and was off by 0.38 eV on average (76% of their mean size, or 3.7 decades in a rate at 250 °C), and rev-vdW-DF2 by 0.30 eV (59%). A second check judged r²SCAN+rVV10's mean errors by pass marks that we fixed beforehand. Its measurements are mostly of small molecules, and its desorptions mostly of weakly bound ones, near 200 K. The 55 free-energy barriers to desorption from metals were 22% off, mostly too high, which passes, but is no better than guessing one value for all (rev-vdW-DF2 was 30% off, mostly too low, and misses). Without Au and Ag r²SCAN+rVV10's error is 32%, which would miss. The 31 on bare oxides and graphite were 18% off, which passes (rev-vdW-DF2 was 29% off, and misses). The 20 prefactors of desorption were 1.5 decades off, mostly too high, which only just passes, but is no better than guessing one value for all. The 16 free-energy barriers to a first reaction on metals were 26% off, mostly too low, which misses (rev-vdW-DF2 was 26% off, mostly too low, and misses). The 14 free-energy barriers to a layer's decomposition on metals were 51% off, mostly too high, which misses, and is no better than guessing one value for all (rev-vdW-DF2 was 50% off, and misses). The worst was four times too high, in a perfect layer that left its fragments no free site, and 3 more layers gave no value. The 10 chances that a precursor reacts at a collision were 4.2 decades off, too high in 8, which misses, and is no better than guessing one value for all (rev-vdW-DF2 was 4.0 decades off, too high in 8, and misses). About half of those references are our estimates from the dose that saturates a face, whereas the calculation is for its best site. The 12 chances that H₂ or CH₄ reacts at a collision with a metal were 1.6 decades off, too high in 12, which passes (rev-vdW-DF2 was 1.0 decades off, too high in 10, and passes). The 43 full layers' densities were 27% off, which misses. On metals the outcome was right for 42 of 43 molecules that react on heating, and 18 of 27 that leave whole, which misses. Another 5 of its slowest cases hadn't ended. No rate was checked for a precursor of Mo, Ru or Hf, on a native oxide, or for any precursor on a layer.", "definitions": "Energies are electronic ones, in eV, with no zero-point term. A binding energy, a top and a reaction energy count from the surface and the molecule apart, and are negative where they lie lower. A reaction's top is its highest saddle, or what stands in for one, and its products may lie higher still. Its barrier is that top above the whole molecule's bound state, as it's given. No barrier was searched between that state and the gas or a path's start, so the desorption barrier is taken as the binding's size. A reaction's values are those of the site where its path was followed, and its product may lie lower at another. A table of the fastest reaction's rates takes each method's own fastest at each temperature. But on a layer each reaction's way in from the gas was followed too, and gives the top where it's the harder step. A layer's loss counts from the intact layer, with any co-reactant apart. It's that of one of the better-held molecules, so a weaker one may go sooner, and the last ones later. A method that has no value for it is given r²SCAN+rVV10's in the fates. Those and the uptakes are a freshly dosed layer's, before any co-reactant. A star marks what is bound to the surface, and ·H a molecule or ligand that has taken up a hydrogen.", "rates": {"about": "Rates are by transition-state theory, from each named method's energies on r²SCAN+rVV10's structures, with a value for each temperature. The spread is the range of the methods' logarithms. rev-vdW-DF2 and optB88-vdW are close kin, so their agreement shows little. Gases are ideal, with their translation, rigid rotation, symmetry number and spin. Calculated vibrations are r²SCAN+rVV10's harmonic ones, of the whole molecule and of the surface's light atoms that it engages. A small imaginary one counts as real, and any under 50 cm⁻¹ is raised to that. Estimated vibrations come from a rule of ours, which turns a gas's rigid motions into soft vibrations and is fitted to calculated ones, so their prefactors are only typical ones. On 919 calculated states, most of them outside that fit, it misses the free energy's thermal part by 12% on average (about 13-fold in a rate at 280 °C), and by far more with bulky ligands, so it's shifted to match a like calculated state where there is one. For a bulky precursor that is bonded or reacting on an insulator's layer, that shift instead comes from fits of ours to how tightly its structure is held, made on about 4,000 calculated states. With each face left out in turn, they miss those states' thermal part by 5% on average (about threefold in a rate at 250 °C). They're less sure in the most crowded states, and at a top that is no saddle. On a conductor's layer the same fits are used, and are less sure, since they were made on insulators. They're corrected there by half of their mean miss on the clean face, for that precursor or else for others. Every site is taken to cover 0.2 nm², to match the calculated one, to ignore its neighbours and to trap each molecule that strikes it while it's empty. Desorption follows from that by detailed balance. “At once” marks a constant over kT/h, about 10¹³ s⁻¹, where this theory fails and no spread is given. A reaction's rate is how fast an unreacted site is converted for good, if that were its only reaction. A product can fall back until its by-product leaves, or until a further step uses it up, which is assumed to take a second. Only the time that a site spends unreacted is counted, so a rate can exceed that step's. A layer's group that leaves as a molecule counts as lost only once it's in the gas. An H atom that splits off an arriving molecule on a metal is assumed not to return. The rate includes the wait for a molecule, so it can't exceed the collisions, and methods that all reach that limit may still differ on the barrier. Tunnelling, other conformers and a weakly bound molecule's free gliding are left out, so the spread isn't the whole error. These are single steps on an ideal face, and not rates of growth.", "celsius": [150, 250, 350], "pressures_Pa": {"precursor": 10, "inhibitor": 100, "co-reactant": 100}}, "surfaces": {"Cu(111)": {"is": "bare Cu(111)", "work_function_eV": {"r²SCAN+rVV10": 4.93}}, "HfO₂": {"is": "amorphous HfO₂ with 6.7 OH per nm²", "note": "This is one patch of 1.2 nm² of one glass, whose sites differ from each other and from other patches'.", "slab's_band_edges_from_the_vacuum_eV": {"r²SCAN+rVV10": {"highest_filled": -5.69, "lowest_empty": -1.4}, "HSE06-D3(BJ)": {"highest_filled": -6.39, "lowest_empty": -1.07}}}}, "precursor_on_the_clean_surfaces": {"Cu(111)": {"cell": "0.88 nm², 64 atoms before the gas, 4×4 k-points and 510 eV", "doubts": ["Some of these results are doubtful; see the notes after them."], "whole_molecule": {"held_by": "3 bonds between its N and the face's Cu and 3 bonds between its Hf and the face's Cu", "shortest_distances_Å": {"its N to the face's Cu": 2.24, "its Hf to the face's Cu": 3.09}, "its_most_stretched_bond": "Hf–N, by 4%", "bader_charge_of_the_bound_molecule_e": 0.0, "binding_energy_eV": {"r²SCAN+rVV10": -1.37, "rev-vdW-DF2": -0.8, "optB88-vdW": -1.01, "spread": "0.57 eV (42%)"}, "vibrations": "calculated", "desorption": {"log10_prefactor_per_second_at_250_C": 21.4, "log10_rate_constant_per_second": {"r²SCAN+rVV10": [5.9, 8.9, 10.8], "rev-vdW-DF2": [12.6, "at once", "at once"], "optB88-vdW": [10.1, 12.3, "at once"], "spread": [6.7, null, null]}}}, "fastest_reaction_by_r²SCAN+rVV10_at_250_C": {"equation": "HfCp(NMe₂)₃ → C₁₁H₂₂HfN₃* + H*, by C–H scission", "doubts": ["Some of these results are doubtful; see the notes after them."], "sort": "scission of one of its C–H bonds", "lengths_at_its_top_Å": {"C–H, parting": 1.83}, "bader_charge_of_the_gas's_atoms_at_its_end_e": 0.03, "reaction_energy_eV": {"r²SCAN+rVV10": -0.87, "rev-vdW-DF2": -0.5, "optB88-vdW": -0.7, "spread": "0.37 eV (43%)"}, "vibrations": "calculated", "log10_prefactor_per_second_at_250_C": 15.0, "notes_on_the_results": {"doubts": ["By r²SCAN+rVV10 at 250 °C its H could return within a second, so its rate holds only if that H is carried off."]}}, "other_reactions": [{"equation": "HfCp(NMe₂)₃ → Hf(C₅H₅)(NMe₂)₂* + NMe₂*", "doubts": ["Some of these results are doubtful; see the notes after them."], "r²SCAN+rVV10": {"reaction_energy_eV": -1.3}, "notes_on_the_results": {"doubts": ["At 250 °C its product mostly falls back.", "On its path the molecule comes near its periodic image, so the values include that contact."]}}, {"equation": "HfCp(NMe₂)₃ → Hf(NMe₂)₃* + C₅H₅*", "doubts": ["Some of these results are doubtful; see the notes after them."], "r²SCAN+rVV10": {"reaction_energy_eV": -1.75}, "notes_on_the_results": {"doubts": ["Another proposed path, which might be lower, came to nothing in DFT.", "On its path the molecule comes near its periodic image, so the values include that contact.", "Its reaction energy is that of a lower form of the product, to which no way was calculated."]}}], "notes_on_the_results": {"doubts": ["The bound molecule comes within 2.3 Å of its periodic image, so its energy includes that contact."]}}, "HfO₂": {"cell": "1.19 nm², 105 atoms before the gas, 1×1 k-points and 540 eV", "doubts": ["Some of these results are doubtful; see the notes after them."], "whole_molecule": {"held_by": "1 bond between its Hf and the face's O, 1 bond between its N and the face's Hf and 1 hydrogen bond between its N and the face's H", "shortest_distances_Å": {"its Hf to the face's O": 2.12, "its N to the face's Hf": 2.43, "its N to the face's H": 1.7}, "its_most_stretched_bond": "Hf–N, by 14%", "bader_charge_of_the_bound_molecule_e": 0.07, "binding_energy_eV": {"r²SCAN+rVV10": -1.75, "rev-vdW-DF2": -1.42, "optB88-vdW": -1.76, "HSE06-D3(BJ)": -1.78, "ωB97M-V": -1.88, "spread": "0.46 eV (26%)"}, "vibrations": "calculated"}, "fastest_reaction_by_r²SCAN+rVV10_at_250_C": {"equation": "O–H* + HfCp(NMe₂)₃ → O–Hf(C₅H₅)(NMe₂)₂* + HNMe₂", "doubts": ["Some of these results are doubtful; see the notes after them."], "sort": "exchange of its NMe₂ with the face's O–H", "lengths_at_its_top_Å": {"O–H, parting": 1.12, "H–N, forming": 1.45, "Hf–O, forming": 2.11}, "reaction_energy_with_the_by_product_in_the_gas_eV": {"r²SCAN+rVV10": -1.68, "rev-vdW-DF2": -1.4, "optB88-vdW": -1.63, "HSE06-D3(BJ)": -1.87, "ωB97M-V": -1.83, "spread": "0.47 eV (28%)"}, "the_same_with_the_product_settled_to_a_lower_form_which_the_rates_do_not_use_eV": {"r²SCAN+rVV10": -1.89, "rev-vdW-DF2": -1.62, "optB88-vdW": -1.85, "HSE06-D3(BJ)": -2.09, "ωB97M-V": -2.02, "spread": "0.47 eV (25%)"}, "desorption_barrier_of_the_by_product_eV": {"r²SCAN+rVV10": 0.79, "rev-vdW-DF2": 0.63, "optB88-vdW": 0.79, "HSE06-D3(BJ)": 0.6, "ωB97M-V": 0.87, "spread": "0.27 eV (34%)"}, "vibrations": "calculated", "log10_prefactor_per_second_at_250_C": 12.5, "notes_on_the_results": {"doubts": ["Another proposed path, which might be lower, came to nothing in DFT."]}}, "other_reactions": [{"equation": "HfCp(NMe₂)₃ → Hf(C₅H₅)(NMe₂)₂* + NMe₂*", "doubts": ["Some of these results are doubtful; see the notes after them."], "r²SCAN+rVV10": {"reaction_energy_eV": -1.46}, "notes_on_the_results": {"doubts": ["No barrier was found.", "At 250 °C its product mostly falls back.", "Its path starts from a shallow minimum 1.08 eV above the bound molecule in r²SCAN+rVV10, so a molecule that has settled needs at least that much.", "On its path the molecule comes near its periodic image, so the values include that contact.", "Its reaction energy is that of a lower form of the product, to which no way was calculated."]}}, {"equation": "O–H* + HfCp(NMe₂)₃ → O–Hf(NMe₂)₃* + CpH", "doubts": ["Some of these results are doubtful; see the notes after them."], "r²SCAN+rVV10": {"reaction_energy_with_the_by_product_in_the_gas_eV": -0.36, "the_same_with_the_product_settled_to_a_lower_form_which_the_rates_do_not_use_eV": -1.19}, "notes_on_the_results": {"doubts": ["On its path the molecule comes near its periodic image, so the values include that contact."]}}], "notes_on_the_results": {"doubts": ["The face has rearranged under the bound molecule, in that 1 of its Hf–O bonds parted. The binding includes that, and no barrier to it was searched for."]}}}, "inhibitor_on_the_clean_surfaces": {"Cu(111)": {"cell": "0.88 nm², 64 atoms before the gas, 4×4 k-points and 510 eV", "whole_molecule": {"held_by": "2 bonds between its I and the face's Cu", "shortest_distances_Å": {"its I to the face's Cu": 2.72}, "bader_charge_of_the_bound_molecule_e": 0.09, "binding_energy_eV": {"r²SCAN+rVV10": -0.87, "rev-vdW-DF2": -0.66, "optB88-vdW": -0.7, "spread": "0.21 eV (24%)"}, "vibrations": "calculated", "desorption": {"log10_prefactor_per_second_at_250_C": 16.0, "log10_rate_constant_per_second": {"r²SCAN+rVV10": [6.7, 8.5, 9.7], "rev-vdW-DF2": [9.2, 10.5, 11.4], "optB88-vdW": [8.7, 10.1, 11.1], "spread": [2.5, 2.0, 1.7]}}}, "fastest_reaction_by_r²SCAN+rVV10_at_250_C": {"equation": "EtI → I* + C₂H₅*", "sort": "scission of its C–I bond", "lengths_at_its_top_Å": {"C–I, parting": 2.71}, "bader_charge_of_the_gas's_atoms_at_its_end_e": -0.65, "reaction_energy_eV": {"r²SCAN+rVV10": -1.85, "rev-vdW-DF2": -1.29, "optB88-vdW": -1.28, "spread": "0.57 eV (31%)"}, "vibrations": "calculated", "log10_prefactor_per_second_at_250_C": 13.7}, "other_reactions": [{"equation": "EtI → C₂H₄I* + H*, by C–H scission", "doubts": ["Some of these results are doubtful; see the notes after them."], "r²SCAN+rVV10": {"reaction_energy_eV": -0.34}, "notes_on_the_results": {"doubts": ["Another proposed path, which might be lower, came to nothing in DFT.", "Its reaction energy is that of a lower form of the product, to which no way was calculated."]}}]}, "HfO₂": {"cell": "1.19 nm², 105 atoms before the gas, 1×1 k-points and 540 eV", "whole_molecule": {"held_by": "1 bond between its I and the face's Hf", "shortest_distances_Å": {"its I to the face's Hf": 3.53}, "bader_charge_of_the_bound_molecule_e": 0.03, "binding_energy_eV": {"r²SCAN+rVV10": -0.84, "rev-vdW-DF2": -0.71, "optB88-vdW": -0.89, "HSE06-D3(BJ)": -1.02, "ωB97M-V": -0.92, "spread": "0.31 eV (37%)"}, "vibrations": "calculated", "desorption": {"log10_prefactor_per_second_at_250_C": 16.2, "log10_rate_constant_per_second": {"r²SCAN+rVV10": [7.5, 9.2, 10.3], "rev-vdW-DF2": [9.1, 10.5, 11.4], "optB88-vdW": [6.9, 8.7, 9.9], "HSE06-D3(BJ)": [5.3, 7.4, 8.8], "ωB97M-V": [6.5, 8.4, 9.6], "spread": [3.8, 3.1, 2.6]}}}, "fastest_reaction_by_r²SCAN+rVV10_at_250_C": {"equation": "EtI → I* + C₂H₅*", "sort": "scission of its C–I bond", "lengths_at_its_top_Å": {"C–I, parting": 2.8, "C–O, forming": 2.12, "I–Hf, forming": 3.19}, "bader_charge_of_the_gas's_atoms_at_its_end_e": -0.13, "reaction_energy_eV": {"r²SCAN+rVV10": -1.41, "rev-vdW-DF2": -1.14, "optB88-vdW": -1.27, "HSE06-D3(BJ)": -1.61, "ωB97M-V": -1.46, "spread": "0.47 eV (33%)"}, "vibrations": "calculated and estimated", "log10_prefactor_per_second_at_250_C": 12.8}, "other_reactions": [{"equation": "O–H* + EtI → O–C₂H₅* + HI", "r²SCAN+rVV10": {"reaction_energy_with_the_by_product_in_the_gas_eV": 0.3}}]}}, "inhibitor_layers": {"Cu(111)": {"form": "a layer of C₂H₅ and I from EtI, held by C–Cu bonds (EtI → C₂H₅* + I*)", "molecules_in_the_cell": 4, "molecules_per_nm2": 2.7, "height_Å": 3.8, "bonds_to_the_face_of_its_largest_fragment": {"C–Cu": {"for_each_molecule": 3.0, "mean_Å": 2.26}}, "share_of_the_face_hidden_from_above": 0.83, "widest_opening_from_above_Å": 1.5, "widest_opening_with_one_missing_Å": 5.1, "energy_of_adding_the_first_eV": {"r²SCAN+rVV10": -1.86, "rev-vdW-DF2": -1.28, "optB88-vdW": -1.25, "spread": "0.61 eV (33%)"}, "loss_by_heat": {"equation": "C₂H₅* → C₂H₄ + H*", "reaction_energy_with_the_by_product_in_the_gas_eV": {"r²SCAN+rVV10": 0.95, "rev-vdW-DF2": 0.73, "optB88-vdW": 0.74, "spread": "0.22 eV (23%)"}, "vibrations": "calculated", "log10_rate_per_molecule_per_second": {"r²SCAN+rVV10": [5.0, 6.5, 7.5], "rev-vdW-DF2": [5.1, 6.5, 7.6], "optB88-vdW": [4.5, 6.1, 7.2], "spread": [0.6, 0.4, 0.4]}}, "loss_by_H₂O": {"equation": "C₂H₅* + H₂O → C₂H₆ + OH*", "reaction_energy_with_the_by_product_in_the_gas_eV": {"r²SCAN+rVV10": -0.87, "rev-vdW-DF2": -0.79, "optB88-vdW": -0.83, "spread": "0.08 eV (9%)"}, "vibrations": "calculated", "log10_rate_per_molecule_per_second": {"r²SCAN+rVV10": [-2.2, -1.4, -0.8], "rev-vdW-DF2": [-3.3, -2.2, -1.5], "optB88-vdW": [-2.6, -1.7, -1.1], "spread": [1.1, 0.8, 0.7]}}}, "HfO₂": {"form": "a layer of C₂H₅ and I from EtI, held by C–O bonds (EtI → C₂H₅* + I*)", "molecules_in_the_cell": 2, "molecules_per_nm2": 1.7, "height_Å": 1.7, "bonds_to_the_face_of_its_largest_fragment": {"C–O": {"for_each_molecule": 1.0, "mean_Å": 1.45}}, "share_of_the_face_hidden_from_above": 0.51, "widest_opening_from_above_Å": 4.7, "widest_opening_with_one_missing_Å": 6.7, "face's_protons_left_in_the_cell": {"O–H": 8}, "energy_of_adding_the_first_eV": {"r²SCAN+rVV10": -1.44, "rev-vdW-DF2": -1.13, "optB88-vdW": -1.29, "HSE06-D3(BJ)": -1.66, "ωB97M-V": -1.55, "spread": "0.53 eV (37%)"}, "loss_by_heat": {"equation": "C₂H₅* → C₂H₄ + H*", "reaction_energy_with_the_by_product_in_the_gas_eV": {"r²SCAN+rVV10": 1.58, "rev-vdW-DF2": 1.45, "optB88-vdW": 1.5, "HSE06-D3(BJ)": 1.66, "ωB97M-V": 1.51, "spread": "0.21 eV (13%)"}, "vibrations": "calculated", "log10_rate_per_molecule_per_second": {"r²SCAN+rVV10": [-10.1, -5.7, -2.7], "rev-vdW-DF2": [-8.7, -4.6, -1.7], "optB88-vdW": [-8.5, -4.4, -1.6], "HSE06-D3(BJ)": [-12.4, -7.6, -4.2], "ωB97M-V": [-13.2, -8.2, -4.7], "spread": [4.7, 3.8, 3.1]}}, "loss_by_H₂O": {"equation": "C₂H₅* + H₂O → C₂H₆O + H*", "reaction_energy_with_the_by_product_in_the_gas_eV": {"r²SCAN+rVV10": 0.22, "rev-vdW-DF2": 0.18, "optB88-vdW": 0.27, "HSE06-D3(BJ)": 0.26, "ωB97M-V": 0.29, "spread": "0.11 eV (50%)"}, "vibrations": "calculated", "log10_rate_per_molecule_per_second": {"r²SCAN+rVV10": [-12.0, -9.4, -7.6], "rev-vdW-DF2": [-12.0, -9.4, -7.6], "optB88-vdW": [-11.1, -8.6, -6.9], "HSE06-D3(BJ)": [-15.3, -12.0, -9.8], "ωB97M-V": [-15.0, -11.8, -9.6], "spread": [4.2, 3.4, 2.9]}}}}, "precursor_on_a_full_layer": {"Cu(111)": {"note": "These take the layer as given, though r²SCAN+rVV10 doesn't show it to stay at 150 or 250 or 350 °C.", "cell": "1.48 nm², with 140 atoms in the slab and its layer, 2×2 k-points and a cutoff of 510 eV", "not_searched": ["The clean face's reaction HfCp(NMe₂)₃ → Hf(NMe₂)₃* + C₅H₅* wasn't searched here."], "whole_molecule": {"held_by": "no bond or hydrogen bond, going by distances", "shortest_distances_Å": {"its Hf to an inhibitor's I": 4.29}, "height_of_its_Hf_above_the_undisturbed_layer's_highest_heavy_atom_Å": 3.8, "bader_charge_of_the_bound_molecule_e": -0.02, "binding_energy_eV": {"r²SCAN+rVV10": -0.82, "rev-vdW-DF2": -0.7, "optB88-vdW": -0.96, "spread": "0.26 eV (32%)"}, "vibrations": "estimated", "desorption": {"log10_prefactor_per_second_at_250_C": 19.1, "log10_rate_constant_per_second": {"r²SCAN+rVV10": [10.6, 12.3, "at once"], "rev-vdW-DF2": [12.1, "at once", "at once"], "optB88-vdW": [9.1, 11.0, 12.3], "spread": [3.0, null, null]}}}, "fastest_reaction_by_r²SCAN+rVV10_at_250_C": {"equation": "HfCp(NMe₂)₃ → C₁₁H₂₂HfN₃* + H*, by C–H scission", "doubts": ["Some of these results are doubtful; see the notes after them."], "sort": "scission of one of its C–H bonds", "lengths_at_its_top_Å": {"C–H, parting": 1.83}, "reaction_energy_eV": {"r²SCAN+rVV10": -0.05, "rev-vdW-DF2": 0.08, "optB88-vdW": -0.18, "spread": "0.26 eV"}, "vibrations": "estimated", "log10_prefactor_per_second_at_250_C": 12.6, "notes_on_the_results": {"doubts": ["By r²SCAN+rVV10 at 250 °C its H could return within a second, so its rate holds only if that H is carried off.", "Its saddle wasn't followed down to the reactants and the products.", "Its product has a HfC₁₁H₂₂N₃ with no bond to the face or the layer. Whether that would stay wasn't calculated.", "The search moved inhibitors by up to 3.0 Å across the face, and the energies include that. No barrier to those moves was calculated, so the layer may block more than this shows."]}}}, "HfO₂": {"note": "These take the layer as given, though r²SCAN+rVV10 doesn't show it to stay at 150 °C.", "cell": "1.19 nm², with 121 atoms in the slab and its layer, 1×1 k-points and a cutoff of 540 eV", "not_searched": ["The clean face's reaction O–H* + HfCp(NMe₂)₃ → O–Hf(NMe₂)₃* + CpH wasn't searched here.", "The clean face's reaction HfCp(NMe₂)₃ → Hf(C₅H₅)(NMe₂)₂* + NMe₂* wasn't searched here."], "whole_molecule": {"held_by": "no bond or hydrogen bond, going by distances", "shortest_distances_Å": {"its H to the face's Hf": 3.21}, "height_of_its_Hf_above_the_undisturbed_layer's_highest_heavy_atom_Å": 2.0, "bader_charge_of_the_bound_molecule_e": 0.01, "binding_energy_eV": {"r²SCAN+rVV10": -1.05, "rev-vdW-DF2": -0.93, "optB88-vdW": -1.28, "HSE06-D3(BJ)": -1.17, "ωB97M-V": -1.13, "spread": "0.35 eV (33%)"}, "vibrations": "estimated", "desorption": {"log10_prefactor_per_second_at_250_C": 19.1, "log10_rate_constant_per_second": {"r²SCAN+rVV10": [8.0, 10.1, 11.5], "rev-vdW-DF2": [9.4, 11.2, 12.5], "optB88-vdW": [5.2, 7.9, 9.7], "HSE06-D3(BJ)": [6.5, 8.9, 10.6], "ωB97M-V": [7.0, 9.3, 10.9], "spread": [4.2, 3.3, 2.8]}}}, "other_reactions": [{"doubts": ["Its top is a structure with a sum of its reacting bonds' lengths held where, in DFT's own scan along that, the force on its spring changed sign.", "Some of these results are doubtful; see the notes after them."], "notes_on_the_results": {"doubts": ["Its top is a constrained structure, and no saddle.", "Other bonds changed too, or an inhibitor was pushed up, and the energies include that."]}}]}}, "precursor_on_a_layer_with_one_molecule_missing": {"Cu(111)": {"note": "These take the layer as given, though r²SCAN+rVV10 doesn't show it to stay at 150 or 250 or 350 °C.", "cell": "1.48 nm², with 132 atoms in the slab and its layer, 2×2 k-points and a cutoff of 510 eV", "not_searched": ["No further reaction was searched, since in the learned potential the precursor reacts freely with the face itself."], "whole_molecule": {"held_by": "no bond or hydrogen bond, going by distances", "shortest_distances_Å": {"its C to the face's Cu": 2.54}, "height_of_its_Hf_above_the_undisturbed_layer's_highest_heavy_atom_Å": 2.1, "bader_charge_of_the_bound_molecule_e": 0.07, "binding_energy_eV": {"r²SCAN+rVV10": -1.19, "rev-vdW-DF2": -0.95, "optB88-vdW": -1.24, "spread": "0.29 eV (24%)"}, "vibrations": "estimated", "desorption": {"log10_prefactor_per_second_at_250_C": 19.1, "log10_rate_constant_per_second": {"r²SCAN+rVV10": [6.3, 8.7, 10.4], "rev-vdW-DF2": [9.1, 11.0, 12.3], "optB88-vdW": [5.6, 8.2, 10.0], "spread": [3.5, 2.8, 2.3]}}}, "fastest_reaction_by_r²SCAN+rVV10_at_250_C": {"equation": "HfCp(NMe₂)₃ → C₁₁H₂₂HfN₃* + H*, by C–H scission", "doubts": ["Some of these results are doubtful; see the notes after them."], "sort": "scission of one of its C–H bonds", "lengths_at_its_top_Å": {"C–H, parting": 1.78}, "reaction_energy_eV": {"r²SCAN+rVV10": -0.65, "rev-vdW-DF2": -0.42, "optB88-vdW": -0.68, "spread": "0.26 eV (40%)"}, "vibrations": "estimated", "log10_prefactor_per_second_at_250_C": 12.8, "notes_on_the_results": {"doubts": ["By r²SCAN+rVV10 at 250 °C its H could return within a second, so its rate holds only if that H is carried off.", "Its product has a HfC₁₁H₂₂N₃ with no bond to the face or the layer. Whether that would stay wasn't calculated."]}}}, "HfO₂": {"note": "These take the layer as given, though r²SCAN+rVV10 doesn't show it to stay at 150 °C.", "cell": "1.19 nm², with 113 atoms in the slab and its layer, 1×1 k-points and a cutoff of 540 eV", "not_searched": ["The clean face's reaction O–H* + HfCp(NMe₂)₃ → O–Hf(NMe₂)₃* + CpH wasn't searched here.", "The clean face's reaction HfCp(NMe₂)₃ → Hf(C₅H₅)(NMe₂)₂* + NMe₂* wasn't searched here."], "whole_molecule": {"held_by": "no bond or hydrogen bond, going by distances", "shortest_distances_Å": {"its C to the face's Hf": 3.19}, "height_of_its_Hf_above_the_undisturbed_layer's_highest_heavy_atom_Å": 0.2, "bader_charge_of_the_bound_molecule_e": 0.0, "binding_energy_eV": {"r²SCAN+rVV10": -1.36, "rev-vdW-DF2": -1.13, "optB88-vdW": -1.55, "HSE06-D3(BJ)": -1.62, "ωB97M-V": -1.52, "spread": "0.49 eV (36%)"}, "vibrations": "estimated", "desorption": {"log10_prefactor_per_second_at_250_C": 19.1, "log10_rate_constant_per_second": {"r²SCAN+rVV10": [4.3, 7.1, 9.0], "rev-vdW-DF2": [6.9, 9.3, 10.8], "optB88-vdW": [1.9, 5.2, 7.5], "HSE06-D3(BJ)": [1.1, 4.6, 6.9], "ωB97M-V": [2.3, 5.5, 7.7], "spread": [5.8, 4.7, 3.9]}}}, "fastest_reaction_by_r²SCAN+rVV10_at_250_C": {"equation": "O–H* + HfCp(NMe₂)₃ → O–Hf(C₅H₅)(NMe₂)₂* + HNMe₂", "doubts": ["Some of these results are doubtful; see the notes after them."], "sort": "exchange of its NMe₂ with the face's O–H", "lengths_at_its_top_Å": {"O–H, parting": 1.22, "H–N, forming": 1.33, "Hf–O, forming": 3.74}, "desorption_barrier_of_the_by_product_eV": {"r²SCAN+rVV10": 0.3, "rev-vdW-DF2": 0.1, "optB88-vdW": 0.29, "HSE06-D3(BJ)": 0.18, "ωB97M-V": 0.5, "spread": "0.40 eV (133%)"}, "vibrations": "calculated and estimated", "log10_prefactor_per_second_at_250_C": 11.8, "notes_on_the_results": {"doubts": ["The search moved inhibitors by up to 2.1 Å across the face, and the energies include that. No barrier to those moves was calculated, so the layer may block more than this shows.", "Other bonds changed too, or an inhibitor was pushed up, and the energies include that."]}}, "other_reactions": [{"equation": "[I]* + HfCp(NMe₂)₃ → NMe₂* + [I]Hf(C₅H₅)(NMe₂)₂, where the inhibitor's group is in square brackets, and the product has changes beyond this equation (with the last product in the gas, 1 N–H bond formed with the surface's H)", "doubts": ["Some of these results are doubtful; see the notes after them."], "notes_on_the_results": {"doubts": ["Other bonds changed too, or an inhibitor was pushed up, and the energies include that."]}}]}}, "comparison": {"about": "These are calculated steps on ideal slabs, and no forecast of whether or where a film grows, even where the methods agree. A rule that we built on such steps called 22 of 50 published cases of selective deposition rightly (44%), where always saying “no selectivity” gets 25. What follows comes from the same states as the rates above. The precursor's uptake is how often an empty site gains it for at least a second. Where the bound molecule stays that long, every collision is assumed to count, less any that a calculated saddle before that state turns back. Otherwise it's the collisions times the chance of its likeliest reaction that leaves its central atom there. It has a range where a product can fall back or carry that atom off, or where the whole molecule, if it ignored its neighbours, would fill most sites but leaves within a second, as the further step that uses that state up takes a second or no time. Where r²SCAN+rVV10 has a by-product leave within that second, its calculated exit is the further step, and gives no range. By our own criterion the inhibitor stays where a lone molecule takes the layer's form within 100 s at 100 Pa, and then can't return to the gas within a second. A form that loses an H to a metal, or an acidic one to a bare metallic nitride's N or a metal's adsorbed O (whose hop to the metal is assumed), stays instead unless it's over 0.2 eV uphill in free energy, with that H adsorbed or gone as H₂ at 0.1 Pa, and always where we lack the H's energy. The layer is then taken to be complete, unless heat removes one of its molecules, or takes one over the top of a scission on a metal (other than a β hydrogen's), within a second, which may only thin it, and the precursor then has no rate. Nor has it where a form that wouldn't last crosses such a top, or loses one of two fragments other than H, sooner than it returns to the gas. Otherwise, where no form stays the surface is taken to be clean, though a few molecules may still break there, and where only another form does, whose layer wasn't calculated, the precursor has no rate. A layer is full by our own cut-off on what a further molecule gains, and a missing molecule's site is as it was before the inhibitor came. Further bonds, cross-links and reactions of a molecule's leftover ligands are left out, and only a few sorts of loss were searched. A form that has given off a by-product is assumed not to return, though on a hydroxylated oxide it might, by taking a neighbouring OH's proton.", "the_inhibitor's_fate": {"Cu(111)": {"r²SCAN+rVV10": ["thins or decomposes", "thins or decomposes", "thins or decomposes"], "rev-vdW-DF2": ["thins or decomposes", "thins or decomposes", "thins or decomposes"], "optB88-vdW": ["thins or decomposes", "thins or decomposes", "thins or decomposes"]}, "HfO₂": {"r²SCAN+rVV10": ["reacts too slowly to stay", "stays", "stays but may not fill its layer"], "rev-vdW-DF2": ["reacts too slowly to stay", "reacts too slowly to stay", "doesn't stay"], "optB88-vdW": ["stays", "stays", "stays in another form"], "HSE06-D3(BJ)": ["reacts too slowly to stay", "stays", "stays"], "ωB97M-V": ["reacts too slowly to stay", "reacts too slowly to stay", "reacts too slowly to stay"]}}, "log10_of_the_precursor's_uptake_on_Cu(111)_over_that_on_HfO₂": {"without the inhibitor": {"r²SCAN+rVV10": [0.0, -0.1, -0.8], "rev-vdW-DF2": [-1.6, -2.5, -2.8], "optB88-vdW": [-0.1, -0.8, -1.6], "spread": [1.6, 2.4, 2.0]}}, "at_250_C": {"the inhibitor": "By r²SCAN+rVV10, on Cu(111) the inhibitor thins or decomposes, and on HfO₂ it stays. On Cu(111) heat removes a better-held molecule of the layer in about 10^-6 s (C₂H₅* → C₂H₄ + H*, +0.9 eV). What that leaves can differ from the calculated gap. On Cu(111) H₂O removes a better-held molecule of the layer in about 10^1 s (C₂H₅* + H₂O → C₂H₆ + OH*, -0.9 eV). What that leaves can differ from the calculated gap. By rev-vdW-DF2 and ωB97M-V, on HfO₂ it reacts too slowly to stay. The film's own surface is like HfO₂, so in this model further doses of the inhibitor would fare on the film as they do there.", "without the inhibitor": "By r²SCAN+rVV10, on Cu(111) the precursor is taken up by reacting (HfCp(NMe₂)₃ → C₁₁H₂₂HfN₃* + H*, by C–H scission), at about 10^4 s⁻¹. On Cu(111) that holds only if the H that it loses doesn't return, which is unlikely unless it reacts further, as the step is uphill in free energy even with that H gone as H₂. On HfO₂ the precursor is taken up by reacting (O–H* + HfCp(NMe₂)₃ → O–Hf(C₅H₅)(NMe₂)₂* + HNMe₂), at about 10^4 s⁻¹. Its calculated uptake is within tenfold on the two by r²SCAN+rVV10 and optB88-vdW, but at least tenfold faster on HfO₂ by rev-vdW-DF2. It's over 1 s⁻¹ on both by all 3 methods."}}}